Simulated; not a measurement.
{"formula": "CH3O3PPb", "space_group": "R-3", "property": "orbital make-up of the electronic states", "method": {"name": "r²SCAN+rVV10, with Löwdin's projections of the states", "program": "our DFT code", "known_error": "In our tests on 61 crystals, our DFT code and VASP agreed within 0.05 eV on a centre and 1 point on a share nine times in ten, but another choice of orbitals often changes a share by 10 to 60% of itself, and typically moves a centre by 0.1 eV, or by 0.3 for an early metal's d and 0.7 for a metal's p."}, "notes": ["Our DFT code projects the states on free atoms' orbitals, made orthogonal by Löwdin's method, and our own script averages over energy, so counts and shares are approximate.", "A shell's centre is the mean energy of the middle 80% of its filled states, over all its element's atoms, and its marks are the means around their 10% and 90% points. Its count includes its share of the bonds, so a formally empty shell has one too.", "What a shell has below the lowest energy that is counted, as in the 2s bands of N, O and F, is left out, so its count can be short.", "Energies are from the valence-band top, and states are counted down to −12 eV, or −17 for Pb 6s. A shell may have gaps between its marks, so its centre is a mean and needn't be a level. Weight in a distant band can pull a mark far out, and the centre too.", "The shares of the highest filled and the lowest empty state are means over any states that are degenerate with them. Those within 0.3 eV can differ, since a flatter band nearby can outweigh that state.", "The rest of the states lies in shells that aren't named, such as most elements' outer s, or in no orbital, as between the atoms.", "These states are calculated without spin–orbit coupling, which would split Pb 6p.", "The remaining notes are on the crystal's structure and ground state.", "The gap in r²SCAN+rVV10 is typically 20 to 30% too narrow, by our tests.", "With spin–orbit coupling a gap in r²SCAN+rVV10 is usually too narrow, so it needn't be nearer the real one than the gap without."], "caution": "The crystal's structure or ground state is in some doubt; see the notes after the results.", "structure": {"cell": {"a": 19.504, "c": 6.89}, "sites": [["Pb", "18f", 0.0479, 0.4455, 0.3621], ["H", "18f", 0.0193, 0.1507, 0.3415], ["H", "18f", 0.0795, 0.1616, 0.136], ["H", "18f", 0.0919, 0.8759, 0.3504], ["C", "18f", 0.0715, 0.1923, 0.2585], ["P", "18f", 0.0601, 0.4536, 0.8379], ["O", "18f", 0.0169, 0.7641, 0.9489], ["O", "18f", 0.0137, 0.4056, 0.0149], ["O", "18f", 0.0101, 0.4723, 0.6994]], "relaxed_in": "r²SCAN+rVV10", "starting_structure": "a calculated one from the Materials Project"}, "values": {"filled_shells": {"Pb 6s": {"electrons_per_atom": 1.9, "centre_eV": -4.72, "lower_mark_eV": -8.1, "upper_mark_eV": -0.4}, "Pb 6p": {"electrons_per_atom": 0.9, "centre_eV": -3.08, "lower_mark_eV": -6.4, "upper_mark_eV": -0.6}, "H 1s": {"electrons_per_atom": 0.6, "centre_eV": -4.58, "lower_mark_eV": -5.9, "upper_mark_eV": -2.9}, "C 2p": {"electrons_per_atom": 3.6, "centre_eV": -4.37, "lower_mark_eV": -5.8, "upper_mark_eV": -1.6}, "P 3p": {"electrons_per_atom": 1.2, "centre_eV": -4.78, "lower_mark_eV": -6.0, "upper_mark_eV": -2.9}, "O 2p": {"electrons_per_atom": 5.0, "centre_eV": -2.59, "lower_mark_eV": -6.2, "upper_mark_eV": -0.6}}, "shares_within_0.3_eV_of_the_valence_band_top_percent": {"O 2p": 68, "Pb 6s": 19, "Pb 6p": 6, "C 2p": 3, "P 3p": 1, "the rest": 3}, "shares_within_0.3_eV_of_the_conduction_band_bottom_percent": {"Pb 6p": 38, "H 1s": 15, "O 2p": 5, "Pb 6s": 2, "P 3p": 2, "C 2p": 1, "the rest": 36}, "shares_of_the_highest_filled_state_percent": {"O 2p": 65, "Pb 6s": 22, "Pb 6p": 6, "C 2p": 4, "P 3p": 1, "the rest": 2}, "shares_of_the_lowest_empty_state_percent": {"Pb 6p": 37, "H 1s": 16, "O 2p": 5, "Pb 6s": 3, "P 3p": 2, "C 2p": 1, "the rest": 37}}, "ground_state": {"method": "r²SCAN+rVV10", "program": "our DFT code", "energy_above_hull_meV_per_atom": 22, "magnetic_order": "none"}, "notes_on_the_results": {"notes": ["The remaining notes are on the crystal's structure and ground state.", "The ground state's band edges weren't searched for again with spin–orbit coupling, so its gap with that may be too wide."]}, "run_times": {"this_property": ["Our DFT code, r²SCAN+rVV10 single point with density of states (54 atoms, 4×4×4 k-mesh, 9×9×9 k-mesh for the density of states): 3.3 min on 16 vCPUs (AMD EPYC)."]}}